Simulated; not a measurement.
{"material": "amorphous Hf₇₉Zr₁₅Ba₆ oxide", "family": "optical oxide films and glasses", "design": {"base": "Hf", "second": "Ba", "second_percent": 6, "third": "Zr", "third_percent": 15, "fourth": null, "fourth_percent": 0}, "nominal_atomic_percent": {"Ba": 2.04, "Hf": 26.87, "O": 65.99, "Zr": 5.1}, "method": "The learned potential PET-MAD-S 1.6 cooled 6 melts of about 100 atoms (starting temperature 4200 to 4500 K) at 93 to 99 K/ps, with its pressure corrected to DFT's, to 45% of their starting temperature, and then to 300 K in a few ps. r²SCAN+rVV10 then relaxed each glass's atoms and volume at 0 K. Springs kept the hot anions from pairing. So fast a quench leaves more disorder than a real glass has, and the composition may really crystallise or unmix. VASP then calculated the cells in r²SCAN+rVV10 at one k-point, without spin. A cell counts as relaxed if no force is over 0.15 eV/Å. A learned potential proposes how the ions follow a strain or a field, and directions in which it slides are pinned. That can leave one cell's modulus a fifth too high. The moduli are Voigt's averages, an upper bound. Neighbours are counted within 1.32 times the cation's usual distance to its three nearest anions, and their means are over the cations. The mean bond length averages each kind of bond's median. The formation energy is from the elements' crystals and molecules, whose runs had their own cutoff and k-meshes, with no correction. The electrons' responses are plain r²SCAN's. The spectrum is of independent electrons on a finer mesh, with the empty bands raised by HSE06's shift. Tauc's line is fitted where α is 30,000 to 200,000 per cm, and no gap is given where it ends well below the cells' lowest transitions. The index is at 633 nm, from ε∞ in a finite field, with that spectrum's dispersion.", "check_against_measurements": {"summary": "Against measurements on dense films and bulk glasses of oxides and oxynitrides, this method's mean error, and its root-mean-square error in a change, were: density 1% low and 5% (45 cases); Young's modulus 18% low and 21% (29 cases); index 1% high and 3% (34 cases); dielectric constant κ 3% low and 37% (76 cases); Tauc gap 13% low and 23% (31 cases, and 1 with no value). Over amorphous materials of all sorts, they were 1% high and 2% for 50 bond lengths, and 1% high and 13% for 53 coordination numbers. No formation energy or thermal conductivity was compared.", "properties": {"density": {"bar": "met", "least_change_taken_as_resolved": "12%"}, "Young's modulus": {"bar": "missed, with an error in a change of 21% (23% among films), against a bar of 11% and 64% for predicting no change", "least_change_taken_as_resolved": "26%"}, "refractive index": {"bar": "missed, with an error in a change of 4.1% among films, against a bar of 3.5% and 19% for predicting no change", "least_change_taken_as_resolved": "7%"}, "dielectric constant κ": {"bar": "missed, with an error in a change of 37% (45% among films), against a bar of 15% and 90% for predicting no change", "least_change_taken_as_resolved": "57%"}, "Tauc gap": {"bar": "missed, with an error in a change of 23%, against a bar of 9% and 39% for predicting no change", "least_change_taken_as_resolved": "26%"}, "mean bond length": {"bar": "missed, with an error in a change of 2.7% among films, against a bar of 2% and 22% for predicting no change", "least_change_taken_as_resolved": "4%"}, "mean coordination number": {"bar": "missed, with an error in a change of 13% (15% among films), against a bar of 10% and 69% for predicting no change", "least_change_taken_as_resolved": "17%"}}}, "density_g_per_cm3": {"mean": 8.553, "standard_error": 0.066, "cells": 6}, "youngs_modulus_gpa": {"mean": 129.266, "standard_error": 7.017, "cells": 4}, "refractive_index": {"mean": 2.083, "standard_error": 0.004, "cells": 4}, "static_dielectric_constant": {"mean": 19.28, "standard_error": 0.263, "cells": 4}, "tauc_gap_ev": {"mean": 5.393, "standard_error": 0.029, "cells": 4}, "mean_coordination": {"mean": 6.49, "standard_error": 0.042, "cells": 6}, "mean_bond_length_angstrom": {"mean": 2.173, "standard_error": 0.006, "cells": 6}, "formation_energy_ev_per_atom": {"mean": -3.699, "standard_error": 0.004, "cells": 6}, "reuss_lower_bound_on_youngs_modulus_gpa": 109.739, "neighbours": {"Ba": {"O": {"number": 9.083, "median_distance_angstrom": 2.918}}, "Hf": {"O": {"number": 6.311, "median_distance_angstrom": 2.103}}, "O": {"Ba": {"number": 0.275, "median_distance_angstrom": 2.918}, "Hf": {"number": 2.566, "median_distance_angstrom": 2.103}, "Zr": {"number": 0.503, "median_distance_angstrom": 2.124}}, "Zr": {"O": {"number": 6.419, "median_distance_angstrom": 2.124}}}, "spectrum": {"note": "Near and below the gap it includes the defect states that so fast a quench leaves.", "photon_energy_ev": [4.4, 4.9, 5.4, 5.9, 6.4, 6.9, 7.4, 7.9, 8.4], "epsilon_2": [0.0, 0.0, 0.03, 0.401, 1.444, 2.849, 4.142, 5.116, 5.446]}, "notes_on_the_results": {"remarks": ["Cell 3 gave no elastic constants. They came out unstable, which this method's noise can cause.", "Cell 5 gave no elastic constants. They came out unstable, which this method's noise can cause.", "HSE06's highest filled and lowest empty levels at Γ, which may be a defect's, lie 5.15, 5.34, 5.35, 5.34 eV apart in the cells. It puts the six levels on each side of the gap 1.11 eV further apart, on average, than r²SCAN does.", "Tauc's line is fitted to the cells' mean r²SCAN spectrum of independent electrons, raised by that much, where α is 30,000 to 200,000 cm⁻¹. α first reaches 10,000 cm⁻¹ at 5.55 eV and 100,000 cm⁻¹ at 6.15 eV.", "The cells' own indices are 2.084, 2.083, 2.073, 2.090, and those cells' mean density is 8.584 g/cm³."]}, "run_times": ["melt and quench on the learned potential PET-MAD-S 1.6 (with VASP's single points, to correct its pressure), 6 runs (100 atoms): 5,580 to 8,478 s each on 4 vCPUs (AMD EPYC, Intel Xeon).", "r²SCAN+rVV10 relaxation in VASP, 6 runs (100 atoms): 361 to 702 s each on 16 vCPUs (AMD EPYC, Intel Xeon).", "r²SCAN response to a field in VASP, 4 runs (100 atoms): 1,710 to 2,847 s each on 16 vCPUs (AMD EPYC).", "r²SCAN+rVV10 force constants in VASP, 4 runs (100 atoms): 523 to 1,090 s each on 16 vCPUs (AMD EPYC).", "r²SCAN+rVV10 elastic constants in VASP, 4 runs (100 atoms): 987 to 1,165 s each on 16 vCPUs (AMD EPYC).", "HSE06 levels in VASP, 4 runs (100 atoms): 317 to 374 s each on 16 vCPUs (AMD EPYC).", "r²SCAN optical spectrum in VASP, 4 runs (100 atoms): 516 to 1,003 s each on 16 vCPUs (AMD EPYC, Intel Xeon).", "r²SCAN+rVV10 elastic constants in VASP, with no result, 2 runs: 1,233 to 1,470 s each on 16 vCPUs (AMD EPYC)."]}